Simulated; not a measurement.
{"formula": "InSbSe3", "space_group": "Pnma", "property": "Bader charges", "method": {"name": "r²SCAN+rVV10, with Bader's analysis of the density", "program": "our DFT code", "known_error": "In our tests on over 100 crystals, our DFT code's and VASP's mean charges of an element differed by 0.01 e in the median, and by about 0.3 e at most, in perchlorates, where our DFT code's match a calculation with all the electrons."}, "notes": ["Sites are numbered by element in the order of the structure's list, and are given only where an element's atoms differ by 0.05 e or more.", "A Bader charge is not an oxidation state: in a salt it's usually smaller, and in an alloy it also counts how the atoms share the space.", "Our own script averages the atoms' charges, and gives any maximum of the density on a bond between two like atoms of a non-metal or metalloid to those atoms.", "The values leave out spin–orbit coupling.", "The remaining notes are on the crystal's structure and ground state.", "The gap in r²SCAN+rVV10 is typically 20 to 30% too narrow, by our tests."], "values": {"mean_charges_e": {"In": 1.22, "Sb": 1.01, "Se": -0.75}, "charges_of_unlike_sites_e": {"Se1": -0.81, "Se2": -0.78, "Se3": -0.65}, "mean_basin_volumes_Å3": {"In": 16.7, "Sb": 25.6, "Se": 31.1}}, "structure": {"cell": {"a": 9.744, "b": 4, "c": 13.904}, "sites": [["In", "4c", 0.1481, 0.25, 0.0454], ["Sb", "4c", 0.0288, 0.25, 0.6429], ["Se", "4c", 0.0048, 0.25, 0.8811], ["Se", "4c", 0.161, 0.25, 0.4771], ["Se", "4c", 0.3065, 0.25, 0.2069]], "relaxed_in": "r²SCAN+rVV10", "starting_structure": "a calculated one from the Materials Project"}, "ground_state": {"method": "r²SCAN+rVV10", "program": "our DFT code", "energy_above_hull_meV_per_atom": 0, "magnetic_order": "none"}, "run_times": {"this_property": ["Our DFT code, r²SCAN+rVV10 single point with Bader charges (20 atoms, 72 k-points): 25 s on 16 vCPUs (AMD EPYC)."]}}